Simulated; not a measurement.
{"formula": "VO2", "space_group": "Pnma", "property": "surface energy and work function", "of": {"face": "(1 0 0)", "termination": "O, with V at 1.07 Å beneath it as cut"}, "method": {"name": "r²SCAN on a slab", "program": "dft", "known_error": "In our r²SCAN tests on four faces of Fe and Ni, work functions were 0.25 to 1.0 eV too low, and Fe's mean surface energy matched measurement; other magnets' are untested."}, "notes": ["The slab was started in the crystal's magnetic order, and no other was tried at the face.", "The surface stress is rough: in our test on one face of a metal, it went from 0.8 to 1.9 N/m with the mesh and the thickness.", "The moments are sizes, for each element's outermost atoms, however deep those lie. Each is within a sphere whose radius is about 0.4 of its atom's shortest bond, so a change in that bond at the face changes the value by that alone.", "The cut breaks 14.7 V–O (2.09 Å) bonds per nm², for the two new faces together.", "The slab's atoms weren't shaken in DFT, so any distortion that orders the orbitals at the face may have been missed. In our tests with a U on six faces whose ions have a choice of orbitals, shaking lowered two surface energies, by 12 and 23%.", "The slab is bare and stoichiometric. A learned potential (PET-OMat) chose its cut and starting positions, from which r²SCAN relaxed it. A reconstruction may have been missed, and no other thickness was tried.", "The remaining notes are on the crystal's structure and ground state.", "A real form can lie above another if it is made at high pressure or temperature. DFT can also misrank two forms, as r²SCAN puts rutile above anatase, and hcp Co above bcc.", "Without a U, r²SCAN can turn an insulating oxide or halide with moments into a metal.", "r²SCAN can give a metal moments that are too large, or that the real one lacks, and can choose the wrong order."], "caution": "Some of these results are doubtful; see the notes after them.", "values": {"surface_energy_J_per_m2": 0.5, "work_function_eV": 5.96, "tensile_surface_stress_averaged_over_directions_N_per_m": 0.5, "outer_atoms_move_out_from_slab_middle_A": {"O": -0.04}, "moment_within_spheres_of_topmost_atoms_μB": {"V": 0.64}, "their_moment_within_spheres_in_the_crystal_μB": {"V": 0.85}}, "measured": ["Measured on VO2 (P21/c): work function 4.81 eV."], "structure": {"cell": {"a": 9.291, "b": 2.835, "c": 4.804}, "sites": [["V", "4c", 0.1371, 0.25, 0.0932], ["O", "4c", 0.2675, 0.25, 0.3803], ["O", "4c", 0.4778, 0.25, 0.713]], "relaxed_in": "r²SCAN", "starting_structure": "a measured one from the Crystallography Open Database", "slab": {"atoms": 24, "thickness_A": 18.6, "surface_cell": {"a": 2.84, "b": 4.8, "gamma": 90.0}}}, "ground_state": {"method": "r²SCAN", "program": "dft", "energy_above_hull_meV_per_atom": 68, "magnetic_order": "ferromagnetic"}, "notes_on_the_results": {"notes": ["In r²SCAN+U (U = 1 eV on V) the crystal is a metal. Here it's relaxed and cut without the U, which our slabs keep only for closed shells, or for magnets with a clear gap. The slab's d or f electrons may still have settled in other orbitals than the crystal's, which isn't checked directly.", "The remaining notes are on the crystal's structure and ground state.", "Its volume ends 6% smaller than in the measured structure from which it began, which is beyond the usual error.", "The crystal lies 68 meV per atom above another structure of this formula, a measured one (COD 1530870) in space group C2/m."]}, "run_times": {"this_property": ["The learned potential PET-OMat, first guess at the structure, which DFT may not use (12 atoms): 13 s on 4 vCPUs (Intel Xeon).", "The learned potential PET-OMat, screening and relaxations of candidate slabs, 3 runs (at most 96 atoms): from 36 s (1 face) to 7.3 min (14 faces) on 16 vCPUs (AMD EPYC), summing to 9.2 min.", "r²SCAN relaxation in a fixed cell, 3 runs (spin-polarised, cell with vacuum): from 37 s (24 atoms, 104 k-points, 6 steps) to 6.1 min (72 atoms, 28 k-points, 13 steps) on 16 vCPUs (AMD EPYC), summing to 9.8 min.", "r²SCAN single point, 6 runs (spin-polarised): from 23 s (12 atoms, 1,680 k-points) to 4.5 min (72 atoms, 60 k-points, cell with vacuum) on 16 vCPUs (AMD EPYC), summing to 9.5 min.", "Together these used 7.6 vCPU-hours.", "These runs were for 3 cuts of its faces together."]}}